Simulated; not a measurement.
{"formula": "Ni4RhPt5", "space_group": "P4/mmm", "property": "relaxed structure and formation energy", "method": {"name": "r²SCAN", "program": "dft", "known_error": "On magnetic metals in our tests, it missed measured formation enthalpies by 0.08 eV per atom and volumes by 2% on average. Its competing phases and elements may have used any of our builds. Put on one zero, their energies agreed within 0.13 meV per atom in nine of ten, but about one magnetic run in fifty ended in another state."}, "notes": ["A learned potential took the relaxation's first steps, and DFT finished it. No distortion of lower symmetry was looked for, except any that an order of spins or orbitals brings, so the crystal may be unstable against one.", "The values with spin–orbit coupling rest on a further run, with no atom moved and the spins started along c. All the others leave it out.", "The hull is built from a list of measured and predicted phases of these elements, in the same method. Most of those were relaxed by a learned potential and then loosely by DFT, which in a few left the potential's cell as it was.", "In our tests the cohesive energies of 22 transition metals missed by 0.4 eV per atom on average, and a compound carries its elements' errors in proportion.", "The states at the Fermi level are averaged over about 0.1 eV.", "A label such as Ni1 counts that element's sites, in the structure's order.", "The formation energy is relative to ferromagnetic fcc Ni, fcc Rh and fcc Pt.", "Our list of phases has no other structure of this formula, so none was compared.", "The magnetic orders were compared without spin–orbit coupling, which is strong on Rh, and can change which is lowest.", "r²SCAN can give a metal moments that are too large, or that the real one lacks, and can choose the wrong order."], "structure": {"cell": {"a": 2.714, "c": 18.238}, "sites": [["Ni", "2g", 0, 0, 0.2067], ["Ni", "2g", 0, 0, 0.4022], ["Rh", "1a", 0, 0, 0], ["Pt", "1d", 0.5, 0.5, 0.5], ["Pt", "2h", 0.5, 0.5, 0.109], ["Pt", "2h", 0.5, 0.5, 0.3046]], "relaxed_in": "r²SCAN", "before_relaxation": {"source": "a calculated one from the Alexandria database", "space_group": "P4/mmm", "cell": {"a": 2.726, "c": 18.511}, "sites": [["Ni", "2g", 0, 0, 0.2057], ["Ni", "2g", 0, 0, 0.4019], ["Rh", "1a", 0, 0, 0], ["Pt", "1d", 0.5, 0.5, 0.5], ["Pt", "2h", 0.5, 0.5, 0.1077], ["Pt", "2h", 0.5, 0.5, 0.3039]]}}, "values": {"formation_energy_eV_per_atom": -0.11, "energy_above_hull_meV_per_atom": 7, "cohesive_energy_eV_per_atom": 5.36, "band_gap_eV": 0.0, "states_at_fermi_level_per_eV_per_atom": 0.99, "unenhanced_sommerfeld_coefficient_mJ_per_K2_per_mol_of_atoms": 2.34, "density_g_per_cm3": 16.23, "volume_Å3_per_atom": 13.44, "magnetic_order": "ferromagnetic", "kind_of_order_is_decided_in_this_method": true, "net_moment_μB_per_formula_unit": 6.65, "formation_energy_with_spin_orbit_eV_per_atom": -0.104, "band_gap_with_spin_orbit_eV": 0.0, "states_at_fermi_level_with_spin_orbit_per_eV_per_atom": 1.03, "dimensions_of_bonding": 3, "is_polar": false, "nearest_neighbours_Å": {"Ni–Pt": 2.62, "Rh–Rh": 2.71}, "neighbours": {"Ni1": "8 Pt at 2.62 Å and 4 Ni at 2.71 Å [cuboctahedron]", "Ni2": "8 Pt at 2.62 Å and 4 Ni at 2.71 Å [cuboctahedron]", "Rh": "4 Rh at 2.71 Å and 8 Pt at 2.76 Å [cuboctahedron]", "Pt1": "8 Ni at 2.62 Å and 4 Pt at 2.71 Å [cuboctahedron]", "Pt2": "4 Ni at 2.62 Å, 4 Pt at 2.71 Å and 4 Rh at 2.76 Å [cuboctahedron]", "Pt3": "8 Ni at 2.62 Å and 4 Pt at 2.71 Å [cuboctahedron]"}, "shortest_distances_of_other_pairs_Å": {"Ni–Rh": 3.77}, "lowest_mixture_of_other_formulas": [{"formula": "NiPt", "space_group": "P4/mmm", "share_of_atoms": 0.6, "formation_energy_eV_per_atom": -0.132, "structure_is_from": "the Materials Project"}, {"formula": "NiPt2", "space_group": "I4/mmm", "share_of_atoms": 0.3, "formation_energy_eV_per_atom": -0.125, "structure_is_from": "Alexandria"}, {"formula": "Rh", "share_of_atoms": 0.1}], "energy_above_that_mixture_meV_per_atom": 7}, "run_times": {"relaxation_and_ground_state": ["The learned potential PET-OMat, first guess at the structure, which DFT may not use (10 atoms): 11 s on 4 vCPUs (AMD EPYC).", "r²SCAN single point, 33 runs (10 atoms): from 15 s (400 k-points, light settings) to 90 s (676 k-points, spin-polarised) on 4 vCPUs (AMD EPYC), summing to 19 min.", "r²SCAN single point, 21 runs (20 atoms, 200 k-points, spin-polarised, light settings): 18 to 75 s each on 16 vCPUs, summing to 13 min.", "r²SCAN relaxation, 3 runs (10 atoms, spin-polarised): from 16 s to 25 s (both of those: 288 k-points, 5 steps) on 16 vCPUs (AMD EPYC), summing to 66 s.", "r²SCAN single point with band energies (10 atoms, 676 k-points, bands at 198 k-points, spin-polarised): 29 s on 16 vCPUs (AMD EPYC).", "r²SCAN single point with density of states (10 atoms, 162 k-points, 1,296-point k-mesh for the density of states, spin-polarised): 17 s on 16 vCPUs (AMD EPYC).", "r²SCAN+SOC single point with density of states (10 atoms, 162 k-points, 1,296-point k-mesh for the density of states): 52 s on 16 vCPUs (AMD EPYC).", "Together these used 5.6 vCPU-hours."]}}